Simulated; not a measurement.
{"formula": "Li2O", "space_group": "P4_2/mnm", "property": "spin–orbit splittings at the band edges", "method": {"name": "r²SCAN with spin–orbit coupling", "program": "dft", "known_error": "In our tests on 11 semiconductors with no atom heavier than tellurium, r²SCAN's split-off energies were typically 5% under the measured ones (in Carrier and Wei, arXiv:cond-mat/0403409), while its gaps are usually too narrow, and its spin splittings have had only one test against measurement (Sakano et al., arXiv:1205.3005)."}, "notes": ["The bands, and so the gap, were made self-consistent with spin–orbit coupling, with no atom moved.", "The crystal has an inversion, which with time reversal keeps every level twofold, so no band's spins are split.", "The remaining notes are on the crystal's structure and ground state.", "The gap in r²SCAN is typically 20 to 30% too narrow, by our tests."], "structure": {"cell": {"a": 4.278, "c": 3.06}, "sites": [["Li", "4f", 0.3122, 0.3122, 0], ["O", "2a", 0, 0, 0]], "relaxed_in": "r²SCAN", "starting_structure": "a calculated one from the Open Quantum Materials Database"}, "values": {"r²SCAN_gap_without_the_coupling_eV": 4.24, "r²SCAN_gap_with_the_coupling_eV": 4.24, "valence_top_at": "Γ", "conduction_bottom_at": "Γ", "valence_spin_splitting_meV": 0, "valence_spin_splitting_coefficient_α_eV_Å": 0, "conduction_spin_splitting_meV": 0, "conduction_spin_splitting_coefficient_α_eV_Å": 0}, "measured": ["Measured on Li2O (Fm-3m): band gap 8.0 eV.", "Measured on Li2O (Fm-3m): band gap 8.0 eV (single crystal).", "Measured on Li2O (Fm-3m): optical gap 6.6 eV (optical absorption)."], "ground_state": {"method": "r²SCAN", "program": "dft", "energy_above_hull_meV_per_atom": 73, "magnetic_order": "none"}, "notes_on_the_results": {"notes": ["Without the coupling, neither edge is a threefold level that lies clear of the other bands, so no split-off energy is given.", "The remaining notes are on the crystal's structure and ground state.", "The crystal lies 73 meV per atom above another structure of this formula, a measured one (COD 4121514) in space group Fm-3m."]}, "run_times": {"this_property": ["r²SCAN+SOC single point with band energies (6 atoms, 160 k-points, with a search for the band edges over many further k-points): 5 s on 16 vCPUs (AMD EPYC)."]}}